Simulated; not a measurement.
{"formula": "YPd3AuB", "space_group": "P6/mmm", "property": "optical response and colour of a metal", "method": {"name": "r²SCAN", "program": "dft", "known_error": "In our tests on 21 metals, its reflectance near 633 nm missed the measured one by 4 percentage points in the median, but by 19 to 28 in copper, TiN and AuAl₂, and in an earlier test by 38 in VN."}, "notes": ["The spectrum is that of independent particles, without local fields or spin–orbit coupling. The free electrons' damping isn't calculated, but taken as 0.1 eV. The transitions between bands are smeared by 0.1 eV, and their lifetimes, which would smooth peaks and dips, are left out.", "A reflectance is a flat surface's at normal incidence, and the colour is that of its mirror reflection in daylight. They and ε are means over polarisations. The film is free-standing and has that mean ε, and the sunlight is AM1.5G. The sphere is far smaller than the wavelength, and a value for a range is a mean over photon energy.", "The lowest plasmon is taken as the first energy at which ε₁ rises through zero with an ε₂ under 2, or under 5 if that zero is sharp. The strongest peak of energy loss can lie far higher."], "values": {"unscreened_plasma_energy_of_free_electrons_eV": 4.54, "least_unscreened_plasma_energy_over_polarisations_eV": 3.89, "polarisation_of_plasmon_and_onset": "along c", "lowest_plasmon_eV": 7.05, "interband_onset_eV": null, "reflectance_percent": {"450 nm": 50, "550 nm": 56, "633 nm": 62, "650 nm": 63}, "permittivity_at_633_nm": {"ε1": -9.5, "ε2": 15}, "interband_ε2": {"0.5 eV": 35, "0.75 eV": 44, "1 eV": 39, "1.25 eV": 31, "1.5 eV": 28, "2 eV": 15, "3 eV": 10, "5 eV": 6.4}, "plasmonic_quality_−ε1/ε2_at_633_nm": 0.62, "colour_CIELAB": {"L*": 80, "a*": 2, "b*": 6, "C*": 6}, "sunlight_absorbed_by_an_opaque_piece_percent": 39, "daylight_through_a_10_nm_film_percent": 33, "width_of_hyperbolic_range_eV": 0.0, "absorption_of_a_small_sphere_in_water_um2_per_um3": {"400 to 700 nm": 21, "700 to 1350 nm": 4.7}, "mean_interband_ε2_from_800_to_2500_nm": 35}, "structure": {"cell": {"a": 5.452, "c": 7.6}, "sites": [["Y", "1a", 0, 0, 0], ["Y", "1b", 0, 0, 0.5], ["Pd", "6i", 0.5, 0, 0.3073], ["Au", "2c", "1/3", "2/3", 0], ["B", "2d", "1/3", "2/3", 0.5]], "relaxed_in": "r²SCAN", "starting_structure": "a calculated one, made by putting other elements into a structure from the Materials Project or the Crystallography Open Database and relaxing it with the learned potential PET-OMat"}, "ground_state": {"method": "r²SCAN", "program": "dft", "energy_above_hull_meV_per_atom": 16, "magnetic_order": "none"}, "notes_on_the_results": {"notes": ["The free electrons' plasma energy is 4.54 eV (3.9 across c and 5.6 along c). The plasmon is given for light polarised along c, where the crystal conducts best. That polarisation's ε₁ first rises through zero at 3.97 eV, but with an ε₂ of 6.9 that is too damped to count as a plasmon. The lowest zero that is sharp, or has little loss, is the plasmon at 7.05 eV. By axis, the lowest plasmons are: none under 8 eV (a zero at 0.93 eV is too damped) across c and 7.05 eV (a zero at 3.97 eV is too damped) along c.", "Up to 8 eV, the mean ε₂ of the transitions between bands has a local peak of 10 at 4.3 eV. For light polarised along c, the ε₂ of the transitions between bands is already over 1 at 0.3 eV, the lowest energy that is looked at, so no onset is given. A clear window, in which it stays under 1 just above the plasmon, is looked for only where the plasmon lies under 5 eV.", "At 633 nm, by axis, ε is −3.9 + 14i across c and −21 + 17i along c. Depending on the polarisation, it reflects 54% across c and 78% along c, a contrast of 23 points by the unrounded values.", "The absorption of a small sphere of it in water has no strong, clear peak between 0.5 and 5 eV, but rises to 73 μm² per μm³ by 5 eV. The sphere's plasmon needs ε₁ near −3.5 and a small ε₂.", "From 2.28 eV to 3.04 eV, ε₁ is negative for one polarisation and positive for another, and that is the widest of several such stretches. But to count as hyperbolic it has to be larger in size than ε₂ in both, and no such range is 0.05 eV wide. Within that stretch it comes nearest at 2.64 eV, where ε is 1.2 + 12i across c and −7.7 + 6.5i along c."]}, "run_times": {"this_property": ["r²SCAN single point with independent-particle optics (12 atoms, 384 k-points, 188 bands, k·p interpolation between the k-points): 2.3 min on 4 vCPUs (AMD EPYC)."]}}